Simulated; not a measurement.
{"formula": "CaMg(AsO4)F", "space_group": "C2/c", "property": "Seebeck coefficient against doping and temperature", "of": {"carriers": "holes"}, "method": {"name": "Boltzmann equation at a constant relaxation time, on r²SCAN's bands with spin–orbit coupling", "program": "The DFT code and BoltzTraP2 26.3.1", "known_error": "In our only tests with gaps over 1 eV in r²SCAN, on three oxides and TiCoSb, whose gaps reach 2.2 eV, it fell short of all 14 measured coefficients, typically by a third."}, "notes": ["BoltzTraP2 interpolated the bands from 165 k-points that symmetry leaves distinct, and misses further points near the edges by about 1 meV.", "Each mass is that of one parabolic band with as many holes and the same conductivity or Seebeck coefficient.", "The values without an axis are for grains of all orientations side by side. In so low a symmetry the axes are the conductivity's principal ones, which are found anew at each doping and temperature.", "While one sign of carrier conducts, the coefficient depends on how the relaxation time changes with energy, and not on its length. The second set of values has scattering in proportion to the density of states, which in doped crystals missed measurements by more, nearly always falling short, and sometimes had the wrong sign.", "Doping only moves the Fermi level in the static crystal's bands, which is crude at 10²¹ per cm³. Phonon drag and polarons are left out, and whether the crystal can be so doped or so heated isn't calculated.", "The remaining notes are on the crystal's structure and ground state.", "The gap in r²SCAN is typically 20 to 30% too narrow, by our tests."], "caution": "Some of these results are doubtful; see the notes after them.", "values": {"net_doping_per_cm3": [1e+18, 1e+19, 1e+20, 1e+21], "seebeck_coefficient_microvolt_per_K": {"300 K": [740, 543, 349, 184], "600 K": [854, 656, 458, 265], "900 K": [894, 695, 497, 300]}, "seebeck_coefficient_with_scattering_by_density_of_states_microvolt_per_K": {"300 K": [640, 442, 247, 81], "600 K": [769, 571, 374, 189], "900 K": [841, 642, 445, 253]}, "seebeck_coefficient_by_axis_microvolt_per_K": {"best conducting": {"300 K": [743, 545, 352, 188], "600 K": [850, 652, 454, 260], "900 K": [885, 686, 488, 290]}, "second": {"300 K": [753, 556, 361, 191], "600 K": [868, 669, 472, 278], "900 K": [905, 707, 508, 311]}, "third": {"300 K": [719, 521, 326, 163], "600 K": [841, 643, 445, 255], "900 K": [894, 696, 498, 302]}}, "conductivity_over_relaxation_time_1e18_per_ohm_m_s": {"300 K": [0.0045, 0.044, 0.44, 3.9], "600 K": [0.0031, 0.031, 0.31, 2.9], "900 K": [0.0025, 0.025, 0.24, 2.4]}, "conductivity_over_relaxation_time_by_axis_1e18_per_ohm_m_s": {"best conducting": {"300 K": [0.0065, 0.065, 0.64, 5.7], "600 K": [0.0045, 0.045, 0.45, 4.3], "900 K": [0.0035, 0.035, 0.35, 3.4]}, "second": {"300 K": [0.0039, 0.039, 0.39, 3.6], "600 K": [0.003, 0.03, 0.3, 2.9], "900 K": [0.0025, 0.025, 0.25, 2.5]}, "third": {"300 K": [0.003, 0.03, 0.29, 2.3], "600 K": [0.0018, 0.018, 0.17, 1.6], "900 K": [0.0014, 0.014, 0.13, 1.3]}}, "fermi_level_below_the_valence_band_top_eV": {"300 K": [-0.15, -0.09, -0.03, 0.04], "600 K": [-0.38, -0.26, -0.15, -0.02], "900 K": [-0.64, -0.46, -0.28, -0.09]}, "conductivity_mass_in_electron_masses": {"300 K": [6.3, 6.3, 6.4, 7.3], "600 K": [9.1, 9.1, 9.1, 9.6], "900 K": [11, 11, 12, 12]}, "seebeck_mass_in_electron_masses": {"300 K": [6.8, 6.8, 7.0, 8.4], "600 K": [8.2, 8.2, 8.2, 8.3], "900 K": [7.4, 7.4, 7.4, 7.3]}, "highest_power_factor_over_relaxation_time_1e10_W_per_m_K2_s": {"300 K": 13, "600 K": 21, "900 K": 21}, "doping_at_that_power_factor_per_cm3": {"300 K": 1e+21, "600 K": 1e+21, "900 K": 1e+21}, "seebeck_coefficient_at_that_power_factor_microvolt_per_K": {"300 K": 184, "600 K": 265, "900 K": 300}, "gap_of_these_bands_eV": 5.11}, "structure": {"cell": {"a": 6.698, "b": 8.944, "c": 7.066, "beta": 113.42}, "sites": [["Ca", "4e", 0, 0.3322, 0.25], ["Mg", "4a", 0, 0, 0], ["As", "4e", 0, 0.6787, 0.25], ["O", "8f", 0.1133, 0.2152, 0.6203], ["O", "8f", 0.179, 0.438, 0.9231], ["F", "4e", 0, 0.0818, 0.25]], "relaxed_in": "r²SCAN", "starting_structure": "a calculated one from the Materials Project"}, "ground_state": {"method": "r²SCAN", "program": "dft", "energy_above_hull_meV_per_atom": 0, "magnetic_order": "none"}, "notes_on_the_results": {"notes": ["The holes are so heavy that they may hop rather than move in bands, which the calculation assumes.", "The bands have a gap of 5.11 eV, against a gap of 5.11 eV without spin–orbit coupling.", "Within 0.3 eV of their top, the valence bands have maxima at Γ (one valley), at a point near k = (0.22, 0, −0.28) (2 valleys, 0.08 eV lower), at the zone-boundary point k = (0.5, 0.5, −0.5) (2 valleys, 0.27 eV lower) and at the zone-boundary point k = (0, 0, 0.5) (one valley, 0.27 eV lower). Here k is in the reciprocal axes of the conventional cell. Valleys with a barrier of under 15 meV between them count as one.", "The highest power factor is sought among the dopings of 10¹⁷ to 10²¹ per cm³ that give the coefficient the carriers' own sign, and leave the Fermi level within 0.5 eV of the gap. At 300, 600 and 900 K it is still rising at one of those limits.", "The remaining notes are on the crystal's structure and ground state.", "The crystal's relaxation began in space group Cc with 16 atoms in the primitive cell, and ended within 0.03 Å of the higher symmetry of space group C2/c."]}, "run_times": {"this_property": ["r²SCAN+SOC single point with band energies, 3 runs (16 atoms, 48 k-points): from 17 s (bands at 40 k-points) to 32 s (bands at 72 k-points) on 16 vCPUs (AMD EPYC), summing to 76 s.", "BoltzTraP2, band interpolation and Boltzmann transport (16 atoms, 11 bands, 165 irreducible k-points): 8 s on 4 vCPUs (AMD EPYC).", "BoltzTraP2, band interpolation and search for valleys (16 atoms, 11 bands, 165 irreducible k-points): 2 s on 4 vCPUs (AMD EPYC).", "Together these used 21 vCPU-minutes."]}}